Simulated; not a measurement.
{"reaction": "WO2Me2 → WO2Me + Me", "what": "Loss of Me from dimethyldioxotungsten as a radical, in the gas", "ligands": {"Me": "methyl"}, "about": "Each species is calculated as one uncharged molecule in vacuum, in its lowest form found, whatever its form in a real solid, liquid or vapour. Molecules are chosen to fill series, and some have never been made.", "series": ["Loss of Me from MO2Me2 as a radical, in the gas", "Loss of X from WO2X2 as a radical, in the gas"], "method": {"program": "The DFT code, in Gaussian basis sets, with all electrons and scalar relativity (X2C).", "structures": "Shapes, conformers and spins were searched with the learned potential OrbMol-v2. The lowest few of each spin were then relaxed in PBE0-D3(BJ), which also gave the harmonic vibrations. That used x2c-TZVPPall on C and H, and the energies' basis on other atoms.", "energies": "Single points on those structures, each with a search for lower electronic states, in x2c-TZVPPall (quadruple zeta from K on) with added diffuse functions, and with no counterpoise correction. Open shells are unrestricted, and so is a singlet where that lowers it. Each species has the spin that is lowest in ωB97M-V, which is the main method. ωB97M(2) is a double hybrid. Its second-order term can fail badly for a partly filled d shell, above all in the first row.", "CCSD(T)": "On restricted Hartree–Fock orbitals, in x2c-TZVPPall, plus MP2's change on going to x2c-QZVPPall with added diffuse functions. Hf to Hg instead have cc-pwCVTZ-PP and cc-pwCVQZ-PP, with core potentials. The valence is correlated, with any shells just under it, and the rest is frozen. It isn't extrapolated to a complete basis.", "thermal_terms": "An ideal gas at 1 bar, of rigid rotors with PBE0-D3(BJ)'s unscaled harmonic vibrations. The entropy of modes under about 100 cm⁻¹ is damped by Grimme's formula. Only one conformer counts, so entropies and free energies of floppy molecules are rough. All the methods share these terms, and the spin–orbit shift.", "charges_and_bond_orders": "Intrinsic charges and spin populations come from the DFT code's own form of intrinsic atomic orbitals, and bond orders are Wiberg–Mayer indices in similar orbitals.", "spin_orbit_coupling": "Its shift is that of self-consistent two-component PBE0, in a triple-zeta basis with spin–orbit core potentials on heavy atoms. A light degenerate radical has its first-order lowering instead, and a free F, Cl or Br atom has its hydride's shift plus that lowering (an atom's from the DFT code's built-in PBE atom)."}, "check_against_measurements": "On 30 measured transition metals' bond enthalpies (nearly all to F, Cl or methyl, and none of them to Zr or Hf), ωB97M-V is off by a mean of 18 kJ/mol (4.8%), and passes the marks that were set beforehand. Its changes between like molecules are 23% off, and 47 of the 49 clear ones have the right sign. The other methods' mean errors are PBE0-D3(BJ) 3.7%, r²SCAN-D4 6.2%, ωB97M(2) 5.3%, CCSD(T) 3.8% on 25. CCSD(T)'s leaves out 1 case with a free Cu atom or opposed spins, withheld by a rule made after this check showed that such values can be far off.", "check_of_the_search": "Of 139 random reactions that were searched again, with 2.5 times the effort and other random starts, 0 of 263 species and 2 of 32 saddles came out over 4 kJ/mol lower. The largest fall in a barrier was 41 kJ/mol (13%). The reaction enthalpies moved by a mean of 0.1 kJ/mol (0.04%). That leaves out 1 whose repeat hadn't ended.", "products_less_reactants": {"enthalpy_at_298_K_kJ_per_mol": {"ωB97M-V": 342.6, "PBE0-D3(BJ)": 339.6, "r²SCAN-D4": 329.4, "ωB97M(2)": 346.9, "CCSD(T)": 338.9}, "agreement": "The 5 values agree on its sign. They span 17 kJ/mol, or 5% of ωB97M-V's.", "its_parts_kJ_per_mol": {"ωB97M-V electronic energy": 355.8, "spin–orbit shift": -1.0, "PBE0-D3(BJ) zero-point energy": -16.8, "heating to 298 K": 4.6}, "PBE0-D3(BJ)_entropy_at_298_K_J_per_mol_K": 165, "ωB97M-V_Gibbs_energy_at_1_bar_kJ_per_mol": {"298 K": 294, "500 K": 260, "700 K": 227}, "D3(BJ)_dispersion's_part_of_PBE0's_value_kJ_per_mol": 7.7}, "the_broken_bond_in_PBE0-D3(BJ)": {"ligand": "Me", "distances_Å": {"W–C": 2.099}, "bond_order": 0.86, "relaxed_force_constant_N_per_m": 254, "ligand's_intrinsic_charge_e": -0.3, "ligand's_Bader_charge_e": -0.38, "electronic_energy_to_part_the_unrelaxed_fragments_kJ_per_mol": 389, "their_relaxation_afterwards_kJ_per_mol": {"the rest": -2, "the ligand": -34}}, "ceilings_on_the_rate": {"method": "A rough ceiling, as no path was searched: the equilibrium constant, times the rate at which the two products would rejoin if every collision of hard spheres 5 Å across did so, and at most kT/h. A barrier to rejoining, a change of spin or the need to line up makes the real rate lower, perhaps by powers of ten. It's the forward rate alone, in the high-pressure limit, so a small molecule at a reactor's pressure can be far slower, and a surface far faster. The rates aren't checked against measurements, and an error of 10 kJ/mol changes one 8-fold at 300 °C. The methods share their entropies, whose error can be tenfold too, and isn't in the spread.", "200 °C": {"log10_of_the_rate_per_s": {"ωB97M-V": -19.2, "PBE0-D3(BJ)": -18.8, "r²SCAN-D4": -17.7, "ωB97M(2)": -19.6, "CCSD(T)": -18.8}, "spread_across_methods_in_powers_of_ten": 1.9, "in_ωB97M-V": {"set_by": "the products' parting", "ΔH_kJ_per_mol": 342, "log10_of_the_prefactor_of_exp(−ΔH/RT)_per_s": 18.6}}, "300 °C": {"log10_of_the_rate_per_s": {"ωB97M-V": -12.6, "PBE0-D3(BJ)": -12.3, "r²SCAN-D4": -11.4, "ωB97M(2)": -13.0, "CCSD(T)": -12.3}, "spread_across_methods_in_powers_of_ten": 1.6, "in_ωB97M-V": {"set_by": "the products' parting", "ΔH_kJ_per_mol": 342, "log10_of_the_prefactor_of_exp(−ΔH/RT)_per_s": 18.5}}, "400 °C": {"log10_of_the_rate_per_s": {"ωB97M-V": -8.0, "PBE0-D3(BJ)": -7.8, "r²SCAN-D4": -7.0, "ωB97M(2)": -8.3, "CCSD(T)": -7.7}, "spread_across_methods_in_powers_of_ten": 1.4, "in_ωB97M-V": {"set_by": "the products' parting", "ΔH_kJ_per_mol": 341, "log10_of_the_prefactor_of_exp(−ΔH/RT)_per_s": 18.4}}}, "species": [{"species": "WO2Me2", "name": "dimethyldioxotungsten", "formula": "C2H6O2W", "spin": "singlet", "starts_relaxed": {"by the learned potential": 16, "by DFT, until clearly higher": 1}, "in_PBE0-D3(BJ)": {"bonds_to_the_centre": [{"ligand": "O", "count": 2, "distances_Å": {"W–O": 1.695}, "bond_order": 1.85, "relaxed_force_constant_N_per_m": 906, "ligand's_intrinsic_charge_e": -0.58}, {"ligand": "Me", "count": 2, "distances_Å": {"W–C": 2.099}, "bond_order": 0.86, "relaxed_force_constant_N_per_m": 254, "ligand's_intrinsic_charge_e": -0.3}], "angles_degrees": {"C–W–C": [112], "C–W–O": [109], "O–W–O": [110]}, "centre's_charge_e": {"intrinsic": 1.76, "Bader": 2.59}, "dipole_moment_D": 3.85, "highest_filled_level_eV": -8.76, "orbital_gap_eV": 6.38, "zero_point_energy_kJ_per_mol": 201.7, "entropy_at_298_K_J_per_mol_K": 364, "strongest_harmonic_infrared_bands_[cm⁻¹,km/mol]": [[518, 20], [611, 35], [1017, 210], [1063, 84], [1219, 28]], "atoms_Å": "W 0.000 0.000 0.000; O 1.216 -0.108 1.177; O -0.629 1.573 -0.048; C -1.548 -1.322 0.512; H -1.986 -1.091 1.485; H -1.157 -2.344 0.550; H -2.341 -1.265 -0.240; C 0.839 -0.443 -1.873; H 1.251 -1.457 -1.857; H 1.642 0.246 -2.141; H 0.064 -0.379 -2.644"}}, {"species": "WO2Me", "name": "methyldioxotungsten", "formula": "CH3O2W", "spin": "doublet", "⟨S²⟩_in_ωB97M-V": 0.754, "starts_relaxed": {"by the learned potential": 24, "by DFT, until clearly higher": 5}, "in_PBE0-D3(BJ)": {"bonds_to_the_centre": [{"ligand": "O", "count": 2, "distances_Å": {"W–O": 1.694}, "bond_order": 1.9, "relaxed_force_constant_N_per_m": 896, "ligand's_intrinsic_charge_e": -0.59}, {"ligand": "Me", "count": 1, "distances_Å": {"W–C": 2.091}, "bond_order": 0.86, "relaxed_force_constant_N_per_m": 241, "ligand's_intrinsic_charge_e": -0.32}], "angles_degrees": {"C–W–O": [112], "O–W–O": [111]}, "centre's_charge_e": {"intrinsic": 1.49, "Bader": 2.21}, "centre's_intrinsic_spin_population": 1.0, "dipole_moment_D": 3.97, "highest_filled_level_eV": -6.99, "orbital_gap_eV": 3.84, "zero_point_energy_kJ_per_mol": 106.7, "entropy_at_298_K_J_per_mol_K": 334, "strongest_harmonic_infrared_bands_[cm⁻¹,km/mol]": [[457, 31], [1007, 208], [1060, 74], [1207, 15], [1426, 11]], "atoms_Å": "W 0.000 0.000 0.000; O -0.545 -0.873 1.346; O -0.430 1.635 0.117; C 2.047 -0.258 -0.337; H 2.538 -0.933 0.364; H 2.053 -0.745 -1.332; H 2.612 0.670 -0.418"}}, {"species": "Me", "name": "methyl radical", "formula": "CH3", "smiles": "[CH3]", "spin": "doublet", "⟨S²⟩_in_ωB97M-V": 0.753}], "run_times": ["search over shapes, conformers and spins, with the learned potential OrbMol-v2, 3 runs (4 to 11 atoms): 14 to 36 s each on 4 vCPUs (AMD EPYC).", "PBE0-D3(BJ) relaxations and vibrations, in the DFT code, 3 runs (4 to 11 atoms): 14 to 1,061 s each on 4 vCPUs (AMD EPYC, Intel Xeon).", "single points in four functionals, with PBE0's charges and bond orders, in the DFT code, 3 runs (4 to 11 atoms): 15 to 152 s each on 4 vCPUs (AMD EPYC).", "PBE0 single points without and with spin–orbit coupling, in the DFT code, 3 runs (4 to 11 atoms): 3 to 37 s each on 4 vCPUs (AMD EPYC).", "CCSD(T) in a triple-zeta basis, and MP2 in a quadruple-zeta one, in the DFT code (11 atoms): 66 s on 16 vCPUs (AMD EPYC).", "CCSD(T) in a triple-zeta basis, and MP2 in a quadruple-zeta one, in the DFT code (7 atoms): 201 s on 8 vCPUs (AMD EPYC).", "CCSD(T) in a triple-zeta basis, and MP2 in a quadruple-zeta one, in the DFT code (4 atoms): 4 s on 4 vCPUs (AMD EPYC).", "PBE0-D3(BJ) single points of the two unrelaxed fragments, in the DFT code (7 atoms): 11 s on 4 vCPUs (AMD EPYC)."]}